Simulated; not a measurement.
{"formula": "TlOBr", "space_group": "Pmmn", "property": "refractive index and optical absorption", "method": {"name": "r²SCAN+rVV10 by independent particles, moved to HSE06's gap, without excitons, local fields, phonons or spin–orbit coupling", "program": "dft", "known_error": "In our tests on 54 crystals with direct gaps over 1.2 eV, it missed the refractive index measured below the gap by 3% on average, while Abbe numbers were about a quarter too high, and absorption near the edge was often only half the measured."}, "notes": ["Local fields would lower the index and the absorption most for light polarised perpendicular to its layers. In our tests on four layered semiconductors, that index less the one within the layers was 0.2 to 0.6 too high, so a large birefringence may be half the real one, and a small one many times too small or of the wrong sign. If p, d or f levels of Tl form a band edge, spin–orbit coupling mixes them, which can brighten a weak or forbidden transition, though not one that parity forbids, and can shrink the spread between polarisations.", "The onsets share the error of HSE06's gap. In our tests on 150 semiconductors to which it gave 1 to 4 eV, HSE06 missed the measured gap by 0.3 eV on average, and was up to about 1 eV too narrow in ionic ones."], "caution": "Some of these results are doubtful; see the notes after them.", "structure": {"origin_choice": 2, "cell": {"a": 3.779, "b": 4.164, "c": 8.723}, "sites": [["Tl", "2a", 0.25, 0.25, 0.1227], ["Br", "2b", 0.25, 0.75, 0.6496], ["O", "2b", 0.25, 0.75, 0.0372]], "relaxed_in": "r²SCAN+rVV10", "starting_structure": "a calculated one, made by putting other elements into a structure from the Materials Project or the Crystallography Open Database and relaxing it with the learned potential PET-OMat"}, "values": {"refractive_index_at_long_wavelengths": 2.27, "electronic_permittivity": 5.17, "refractive_index_at_589_nm": 2.56, "refractive_index_at_589_nm_by_polarisation": {"along a": 2.6, "along b": 2.39, "along c": 2.7}, "birefringence_at_long_wavelengths": 0.179, "birefringence_at_589_nm": 0.31, "abbe_number": null, "onset_of_direct_absorption_at_1_per_μm_eV": 1.9, "onset_above_band_gap_eV": 0.31, "onset_of_direct_absorption_at_10_per_μm_eV": 2.7, "direct_absorption_at_589_nm_per_μm": 2.1, "efficiency_of_an_ideal_solar_cell_0.5_μm_thick_by_direct_absorption_percent": 20.0}, "ground_state": {"method": "r²SCAN+rVV10", "program": "dft", "energy_above_hull_meV_per_atom": 0, "magnetic_order": "none"}, "notes_on_the_results": {"notes": ["Every transition is moved up by 0.63 eV, which makes the least direct gap 1.76 eV, as in HSE06. The band gap in HSE06 is 1.58 eV, and without phonons nothing is absorbed between the two.", "The transition across r²SCAN+rVV10's least direct gap, at Γ, is weak: its Kane energy 2|p|²/m is 0.24 eV, as a mean over polarisations (0.72 along a, 0.00 along b and 0.00 along c). The first transition at that point whose mean Kane energy is 1 eV or more lies 0.39 eV higher.", "Some polarisation reaches 1 per μm at 1.83 eV, and at 2.07 eV all of them do, a spread of 0.24 eV. By axis, it is first reached at 2.00 eV along a, 1.83 eV along b and 2.07 eV along c.", "Up to 9 eV, the mean ε₂, smoothed by 0.1 eV, has peaks of 4.2 at 4.9 eV, 3.8 at 6.6 eV and 4.7 at 7.4 eV.", "Light of 589 nm lies above the direct gap, so the index there is the real part of a complex one, which we haven't tested and which can change fast with the wavelength. The mean index rises by 0.1188 from 656 to 486 nm, for an Abbe number of 13.2, which doesn't count, since the crystal absorbs at or near those wavelengths.", "Sunlight (AM1.5G) offers 26.1 mA/cm² above the band gap of 1.58 eV, of which a film 500 nm thick on a mirror, with no reflection at its front, absorbs 17.1 by direct transitions. With only the radiative loss of a perfect absorber with that gap, a film's efficiency would be 20.0%.", "Spin–orbit coupling, which is left out, narrows the least direct gap by 0.09 eV, and may move the onsets by as much.", "The remaining notes are on the crystal's structure and ground state.", "Learned potentials relaxed some other structures of this formula and put them higher, and DFT didn't calculate them, so one may still be lower.", "At its size, the gap in r²SCAN+rVV10 is typically 20 to 40% too narrow, by our tests, and can be under half the real one."]}, "run_times": {"this_property": ["HSE06 single point with band energies (6 atoms, 147 k-points, bands at 9 k-points): 12 s on 16 vCPUs (AMD EPYC).", "r²SCAN+rVV10 single point with independent-particle optics (6 atoms, 120 k-points, 53 bands, k·p interpolation between the k-points): 39 s on 4 vCPUs (Intel Xeon).", "r²SCAN+rVV10 single point with independent-particle optics (6 atoms, 120 k-points, 1 k-point for the optics, 10 empty bands): 15 s on 4 vCPUs (Intel Xeon).", "Together these used 6.8 vCPU-minutes."]}}